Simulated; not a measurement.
{"formula": "GeSe", "space_group": "Pnma", "property": "relaxed structure and ground state", "method": {"name": "revPBE", "program": "dft", "in_general": "The crystal is relaxed with density functional theory in a plane-wave PAW code, using revPBE, a GGA functional, with spin. DFT starts from a learned potential's guess (PET-MAD or PET-OMat) where that lies near the starting structure, and from the starting structure too where the guess goes far. A few collinear magnetic orders are tried wherever a moment survives, and the relaxation keeps the starting symmetry unless such an order lowers it. All this is at 0 K, for perfectly ordered crystals, without zero-point energy, spin–orbit coupling, a Hubbard U or long-range dispersion forces."}, "caution": "Some of these results are doubtful; see the notes after them.", "structure": {"cell": {"a": 16.918, "b": 3.909, "c": 4.646}, "sites": [["Ge", "4c", 0.1749, 0.25, 0.1997], ["Se", "4c", 0.3227, 0.25, 1.0784]], "relaxed_in": "revPBE", "starting_structure": "a measured one from the Crystallography Open Database", "before_relaxation": {"space_group": "Pnma", "cell": {"a": 10.79, "b": 3.82, "c": 4.38}, "sites": [["Ge", "4c", 0.121, 0.25, 0.106], ["Se", "4c", 0.352, 0.25, 0.997]]}}, "values": {"volume_Å3_per_atom": 38.41, "density_g_per_cm3": 3.28, "formation_energy_eV_per_atom": -0.197, "band_gap_eV": 1.46, "least_direct_gap_eV": 1.46, "magnetic_order": "none"}, "measured": ["The calculation began from the structure of COD 1528768 (Okazaki, Journal of the Physical Society of Japan 13, 1151, 1958)."], "notes_on_the_results": {"notes": ["Relaxed GeSe: space group Pnma, 8 atoms in the primitive cell, 38.41 Å³ per atom, 3.28 g/cm³", "Neighbours: Ge has 3 Se (1 at 2.56 and 2 at 2.63 Å) [GeSe₃ trigonal pyramid]. Se has 3 Ge (1 at 2.56 and 2 at 2.63 Å). The shortest Ge–Ge distance is 3.91 Å.", "The strongest bonds, judged by their lengths, form layers, and the shortest contact between those is Ge–Se at 6.05 Å.", "DFT ends in this structure from a learned potential's guess, which lay near the starting structure.", "Formation energy: −0.197 eV per atom, from Ge (space group Fd-3m) and trigonal Se (space group P3_121).", "Magnetism: no moments survive from a start with parallel spins.", "Band gap (revPBE): 1.46 eV, direct, at a point near k = (0, 0, 0.39). Here k is in the reciprocal axes of the conventional cell."], "on_the_method": {"caveats": ["Its layers, chains or molecules are all but unbound in this functional, so its volume probably depends on where the relaxation stopped."]}}, "run_times": {"this_calculation": ["revPBE single point (8 atoms, 50 k-points, spin-polarised): 28 s on 4 vCPUs (Intel Xeon).", "revPBE relaxation, unconverged (8 atoms, 100 k-points, 30 steps): 4.3 min on 4 vCPUs (Intel Xeon).", "revPBE relaxation, 3 runs (8 atoms): from 87 s (60 k-points, 7 steps) to 5.6 min (140 k-points, 14 steps) on 4 vCPUs (Intel Xeon), summing to 9.8 min.", "revPBE single point with band energies, 4 runs (8 atoms, 32 k-points): from 8 s (bands at 23 k-points) to 25 s (bands at 60 k-points) on 4 vCPUs (Intel Xeon), summing to 67 s.", "Together these used 63 vCPU-minutes."]}}